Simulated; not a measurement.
{"formula": "PdIr3Se8", "space_group": "C2/m", "property": "orbital make-up of the electronic states", "method": {"name": "r²SCAN+rVV10, with Löwdin's projections of the states", "program": "our DFT code", "known_error": "In our tests on 61 crystals, our DFT code and VASP agreed within 0.05 eV on a centre and 1 point on a share nine times in ten, but another choice of orbitals often changes a share by 10 to 60% of itself, and typically moves a centre by 0.1 eV, or by 0.3 for an early metal's d and 0.7 for a metal's p."}, "notes": ["Our DFT code projects the states on free atoms' orbitals, made orthogonal by Löwdin's method, and our own script averages over energy, so counts and shares are approximate.", "A shell's centre is the mean energy of the middle 80% of its filled states, over all its element's atoms, and its marks are the means around their 10% and 90% points. Its count includes its share of the bonds, so a formally empty shell has one too.", "Energies are from the Fermi level, and states are counted down to −12 eV, or −17 for Se 4p. A shell may have gaps between its marks, so its centre is a mean and needn't be a level. Weight in a distant band can pull a mark far out, and the centre too.", "Densities of states are of both spins, and are converged to about 5%, except beside narrow peaks and in dips. Those at the Fermi level are averaged over about 0.1 eV, so beside a steep edge they take in its tail.", "The rest of the states lies in shells that aren't named, such as most elements' outer s, or in no orbital, as between the atoms. Most metals' empty p shells aren't projected on, so their neighbours' counts and shares take in part of that weight.", "These states are calculated without spin–orbit coupling, which would split Ir 5d and Se 4p."], "structure": {"cell": {"a": 10.093, "b": 7.388, "c": 8.125, "beta": 128.06}, "sites": [["Pd", "2a", 0, 0, 0], ["Ir", "2b", 0, 0.5, 0], ["Ir", "4f", 0.25, 0.25, 0.5], ["Se", "4i", 0.0414, 0, 0.3414], ["Se", "4i", 0.4594, 0, 0.6644], ["Se", "8j", 0.2114, 0.2536, 0.1684]], "relaxed_in": "r²SCAN+rVV10", "starting_structure": "a calculated one from the Alexandria database"}, "values": {"filled_shells": {"Pd 4d": {"electrons_per_atom": 8.8, "centre_eV": -3.68, "lower_mark_eV": -5.5, "upper_mark_eV": -1.9}, "Ir 5d": {"electrons_per_atom": 7.6, "centre_eV": -2.73, "lower_mark_eV": -5.3, "upper_mark_eV": -0.7}, "Se 4p": {"electrons_per_atom": 4.2, "centre_eV": -3.52, "lower_mark_eV": -6.0, "upper_mark_eV": -0.7}}, "states_at_the_fermi_level_per_eV_per_atom": 0.44, "mean_states_per_eV_per_atom_in_ranges_from_the_fermi_level": {"−1.5 to 0 eV": 0.89, "−0.3 to 0 eV": 0.66, "0 to 0.3 eV": 0.33, "0 to 1.5 eV": 0.3}, "shares_at_the_fermi_level_percent": {"Se 4p": 56, "Ir 5d": 37, "Pd 4d": 2, "the rest": 5}, "states_at_the_fermi_level_per_eV_per_atom_of_its_element": {"Pd 4d": 0.12, "Ir 5d": 0.66, "Se 4p": 0.37}}, "ground_state": {"method": "r²SCAN+rVV10", "program": "our DFT code", "energy_above_hull_meV_per_atom": 49, "magnetic_order": "none"}, "notes_on_the_results": {"notes": ["Within 1.5 eV of the Fermi level the density of states, per eV and atom and averaged over about 0.1 eV, is highest (1.19) at −1.20 eV. It stays above half of that from −2.88 to −0.12 eV, which reaches beyond those 1.5 eV. Within 1.5 eV of the Fermi level it is lowest (0.21) at +0.95 eV."]}, "run_times": {"this_property": ["Our DFT code, r²SCAN+rVV10 single point with density of states (12 atoms, 7×7×7 k-mesh, 12×12×12 k-mesh for the density of states): 82 s on 16 vCPUs (AMD EPYC)."]}}